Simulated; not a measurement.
{"formula": "C14H12BNO8", "space_group": "P-1", "property": "band gap", "method": {"name": "HSE06, without phonons or spin–orbit coupling, but for the values that name the coupling", "program": "dft", "known_error": "In our tests on crystals of molecules or rare-gas atoms, HSE06's gap was 2 to 4.6 eV narrower than our G₀W₀'s and 3.8 narrower than one measured band gap, though 0.3 above one edge of absorption."}, "notes": ["Coordinates of k are in the reciprocal axes of the conventional cell."], "structure": {"cell": {"a": 6.693, "b": 8.505, "c": 12.314, "alpha": 90.4, "beta": 102.98, "gamma": 97.31}, "sites": [["C", "2i", 0.0064, 0.0334, 0.2631], ["C", "2i", 0.0323, 0.1272, 0.3704], ["C", "2i", 0.0619, 0.2909, 0.5735], ["C", "2i", 0.1095, 0.7053, 0.5146], ["C", "2i", 0.1227, 0.7854, 0.6155], ["C", "2i", 0.2034, 0.1241, 0.4581], ["C", "2i", 0.1978, 0.3151, 0.9441], ["C", "2i", 0.2192, 0.2059, 0.559], ["C", "2i", 0.2624, 0.4399, 0.0225], ["C", "2i", 0.2813, 0.6166, 0.5055], ["C", "2i", 0.2893, 0.1259, 0.0779], ["C", "2i", 0.3403, 0.4002, 0.1327], ["C", "2i", 0.3524, 0.2433, 0.1607], ["C", "2i", 0.4035, 0.1991, 0.6517], ["H", "2i", 0.0738, 0.3535, 0.652], ["H", "2i", 0.1339, 0.3319, 0.8568], ["H", "2i", 0.1564, 0.7424, 0.8529], ["H", "2i", 0.1724, 0.0729, 0.9098], ["H", "2i", 0.2559, 0.7803, 0.6832], ["H", "2i", 0.2952, 0.0007, 0.0909], ["H", "2i", 0.3262, 0.0577, 0.4496], ["H", "2i", 0.3279, 0.8929, 0.3193], ["H", "2i", 0.3845, 0.483, 0.4127], ["H", "2i", 0.3941, 0.4926, 0.1976], ["H", "2i", 0.3901, 0.7304, 0.1285], ["H", "2i", 0.4111, 0.2128, 0.2461], ["B", "2i", 0.2465, 0.6151, 0.9828], ["O", "2i", 0.1198, 0.9287, 0.2557], ["O", "2i", 0.1379, 0.9367, 0.8169], ["O", "2i", 0.1599, 0.631, 0.8736], ["O", "2i", 0.2626, 0.5442, 0.4088], ["O", "2i", 0.3155, 0.7454, 0.0522], ["O", "2i", 0.4254, 0.2663, 0.7428], ["O", "2i", 0.4301, 0.6123, 0.5852], ["O", "2i", 0.4641, 0.886, 0.3761], ["N", "2i", 0.2136, 0.165, 0.9729]], "relaxed_in": "r²SCAN+rVV10", "starting_structure": "a measured one from the Crystallography Open Database"}, "values": {"band_gap_eV": 4.6, "gap_type": "indirect", "valence_top_at": "zone-boundary point k = (0, 0.5, 0)", "conduction_bottom_at": "Γ", "least_direct_gap_eV": 4.63, "least_direct_gap_at": "Γ", "band_gap_with_spin_orbit_eV": 4.6}, "ground_state": {"method": "r²SCAN+rVV10", "program": "dft", "energy_above_hull_meV_per_atom": 191, "band_gap_eV": 3.62, "magnetic_order": "none"}, "notes_on_the_results": {"notes": ["Spin–orbit coupling doesn't change the gap in r²SCAN on this structure, and so is taken not to change HSE06's."]}, "run_times": {"this_property": ["HSE06 single point with band energies (72 atoms, 12 k-points, bands at 6 k-points): 48 s on 32 vCPUs (Intel Xeon).", "r²SCAN single point, 2 runs (72 atoms): 13 s (18 k-points) and 43 s (72 k-points) on 16 vCPUs (Intel Xeon).", "r²SCAN single point with band energies, 2 runs (72 atoms, 18 k-points): 31 s (bands at 51 k-points) and 55 s (bands at 86 k-points) on 16 vCPUs (Intel Xeon).", "r²SCAN+SOC single point with band energies (72 atoms, 18 k-points, with a search for the band edges over many further k-points): 85 s on 16 vCPUs (Intel Xeon).", "Together these used 86 vCPU-minutes.", "Of these, the runs added for a study of the band edges with spin–orbit coupling (methods run: r²SCAN, r²SCAN+SOC) used 61 vCPU-minutes.", "A calculation may also rest on runs that weren't added for it."]}}